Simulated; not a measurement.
{"material": "P-1 HfZrO₄(101) [baddeleyite (-101)] on P4₂/ncm AuBr(001)", "family": "junctions of semiconductors and insulators", "design": {"substrate": "AuBr", "film": "HfZrO4", "fit": 1}, "method": "One abrupt interface between two stoichiometric slabs in vacuum, at 0 K, with the film strained to the substrate. Indices are on the axes of each space group's standard setting. Each crystal was relaxed beforehand in r²SCAN+rVV10 in VASP. The learned potential PET-MAD ranked its faces and endings, and with D3 chose the arrangement, and but for magnetic metals and some other magnets set the film's thinning and inner displacements and each slab's far face, which DFT holds as they are. r²SCAN+rVV10 in our DFT code (PAW, 480 eV, dipole correction) relaxed up to 6 Å on each side of the interface, and the same atoms of each slab alone, for up to three pairs of endings. The values are those of the pair with the highest work of separation less the cost of its two cuts, which is the potential's less what the bare slabs gain in DFT. Band edges are those of the unstrained bulk crystals in HSE06, plus any spin–orbit shift from r²SCAN in VASP, lined up by the atoms' potentials in each slab's middle, and followed to the interface along any field there.", "check_against_measurements": {"summary": "The valence offsets were compared with published measurements on 103 pairs, whatever face was measured, and the conduction offsets on 40, many of them derived from measured gaps. They were 0.91 and 0.93 eV off (root mean square). Half of the valence offsets were within 0.38 eV, but 19 missed by over 1 eV, and the worst by 3.9 eV. Sorted afterwards, those with a face that is said to be made neutral by a partly filled plane, or with a warning of a field, did no better than predicting no change, and those with a gap of over 6 eV were about 1.2 eV off. The work and the dipole are unchecked. About a fifth of the library was added after this comparison: most of its magnets, ordered alloys and semimetals, every crystal of over 24 atoms, and those with Pr, Nd or a noble gas.", "properties": {"valence offset": {"bar": "missed, with a mean error in a change of 0.92 eV, against a bar of 0.35 and 1.76 for predicting no change", "least_change_taken_as_resolved": "0.95 eV"}, "conduction offset": {"bar": "missed, with a mean error in a change of 0.70 eV, against a bar of 0.35 and 1.42 for predicting no change", "least_change_taken_as_resolved": "0.95 eV"}}}, "warnings": ["Under this face, HfZrO₄'s ordered cell has planes with unlike shares of Hf and Zr, where a random alloy's are alike. So its bare levels and the values belong to this ordering and ending, and needn't be the alloy's.", "HfZrO₄ is a small ordered cell, which stands for a crystal whose mixed atoms are usually disordered. Its gap and band edges may differ from a random one's by a few tenths of an eV.", "Nothing tests how far the two crystals would react in time, or whether this interface could be grown. Other faces, endings or oxygen contents can give very different values."], "caution": "Some of these results are doubtful; see the notes after them.", "substrate": {"formula": "AuBr", "space_group": "P4_2/ncm", "lattice_lengths_A": [4.184, 4.184, 12.564], "face": "(001)", "cells_in_the_ending": 1, "outer_planes_before_relaxing": "Br, Au₂ at 2.0 Å", "on_the_relaxed_bare_face": "each element's outermost atom lies at a depth of 0.0 Å for Br and 2.0 Å for Au", "hse06_gap_eV": 2.5, "r2scan_rvv10_gap_without_spin_orbit_coupling_eV": 1.82, "spin_orbit_coupling_included": true, "bare_ionisation_energy_eV": 5.8, "bare_electron_affinity_eV": 3.29}, "film": {"formula": "HfZrO4", "space_group": "P-1", "lattice_lengths_A": [5.118, 5.194, 5.295], "face": "(101)", "cells_in_the_ending": 1, "outer_planes_before_relaxing": "O, HfO at 0.7 Å, HfO at 1.1 Å, O₂ at 1.9 Å (the cut goes through a plane of O₂, and leaves it partly filled, with O)", "on_the_relaxed_bare_face": "each element's outermost atom lies at a depth of 0.0 Å for O, 0.8 Å for Hf and 2.5 Å for Zr", "note": "The lattice lengths are the unstrained crystal's, and the bare levels the strained film's.", "hse06_gap_eV": 5.37, "r2scan_rvv10_gap_without_spin_orbit_coupling_eV": 4.29, "spin_orbit_coupling_included": true, "bare_ionisation_energy_eV": 7.39, "bare_electron_affinity_eV": 2.02}, "fit": "3 cells of HfZrO₄(101) on 6 of AuBr(001), with [11-1] along [100], in 105.0 Å² and 252 atoms; the film is strained by +4.5% and −4.2% in the plane and +0.5% along its normal", "values": {"valence_offset_eV": -1.15, "conduction_offset_eV": 1.72, "work_of_separation_J_per_m2": 0.32, "shortest_distance_across_A": 2.96, "interface_dipole_eV": 0.44, "alignment": "straddling (type I), with the lower conduction edge in AuBr and the higher valence edge in AuBr"}, "standard_errors": {"work_of_separation_J_per_m2": 0.01, "valence_offset_eV": 0.09, "conduction_offset_eV": 0.09, "interface_dipole_eV": 0.01, "shortest_distance_across_A": 0.02}, "definitions": {"valence_offset_eV": "The film's valence edge less the substrate's.", "conduction_offset_eV": "The film's conduction edge less the substrate's.", "work_of_separation_J_per_m2": "The energy to part the interface into two relaxed slabs, with the film still strained.", "shortest_distance_across_A": "The shortest distance between an atom of the substrate and one of the film.", "interface_dipole_eV": "How far joining raises the film's levels against the substrate's, from where a common vacuum level puts them.", "standard_errors": "Rough allowances for tied endings, a field in a slab, charge in r²SCAN's bands or a semimetal's gap on the k-mesh. They aren't statistical, and leave out the method's own error."}, "search": ["the learned potential PET-MAD, with D3's dispersion, relaxed 32 placings of 2 pairs of endings, and has a work of separation of 0.34 J/m² for this one", "AuBr ends, before relaxing and in one cell of its face, in Br, Au₂ at 2.0 Å", "HfZrO₄ ends, before relaxing and in one cell of its face, in O, HfO at 0.7 Å, HfO at 1.1 Å, O₂ at 1.9 Å (the cut goes through a plane of O₂, and leaves it partly filled, with O)", "HfZrO₄'s indices are on its ordered cell's axes, and its (101) is the (-101) face of its parent baddeleyite"], "other_endings": ["in the same DFT with HfZrO₄ ending in O, ZrO at 0.7 Å, ZrO at 1.1 Å, O₂ at 1.9 Å (the cut goes through a plane of O₂, and leaves it partly filled, with O), which ranks 0.03 J/m² behind: valence offset −0.98 eV, conduction offset +1.89 eV, dipole +0.47 eV and work of separation 0.29 J/m², with a bare ionisation energy of 7.24 eV for HfZrO₄ and O–Br nearest across (its joined cell's furthest atom, of O, moved 0.36 Å)", "another pair of endings ties with the first, in this ranking or in the potential's alone, so its values could have come first"], "bonding": "shortest distance across 2.96 Å (O–Br, the film's atom first); contacts within 1.17 times their covalent radii and 0.7 Å of both atoms' shortest: Hf–Br 2.9 per nm² at 2.96–3.24 Å", "structure": {"cell_A": [[8.367, 0.0, 0.0], [0.0, 12.551, 0.0], [0.0, 0.0, 51.84]], "symbols": "Br Au Au Br Br Au Au Br Br Au Au Br Br Au Au Br Br Au Au Br Br Au Au Br Br Au Au Br Br Au Au Br Br Au Au Br Br Au Au Br Br Au Au Br Br Au Au Br Br Au Au Br Br Au Au Br Br Au Au Br Br Au Au Br Br Au Au Br Br Au Au Br O Zr O O Zr O O Hf O O Hf O O Zr O O Zr O O Hf O O Hf O O Zr O O Zr O O Hf O O Hf O O Zr O O Zr O O Hf O O Hf O O Zr O O Zr O O Hf O O Hf O O Zr O O Zr O O Hf O O Hf O O Zr O O Zr O O Hf O O Hf O O Zr O O Zr O O Hf O O Hf O O Zr O O Zr O O Hf O O Hf O O Zr O O Zr O O Hf O O Hf O O Zr O O Zr O O Hf O O Hf O O Zr O O Zr O O Hf O O Hf O O Zr O O Zr O O Hf O O Hf O O Zr O O Zr O O Hf O O Hf O O Zr O O Zr O O Hf O O Hf O", "substrate_atoms": 72, "positions_from_the_learned_potential_A": [[0.0, 2.09, 6.73], [1.05, 1.04, 8.73], [3.14, 3.13, 8.73], [2.09, 12.54, 10.71], [0.0, 2.09, 13.02], [3.14, 1.05, 15.0], [1.05, 3.14, 15.0], [2.09, 0.0, 16.99], [8.34, 2.15, 19.31], [1.03, 1.05, 21.24], [3.19, 3.11, 21.29], [2.14, 0.03, 23.21], [0.0, 6.27, 6.73], [1.05, 5.22, 8.73], [3.14, 7.31, 8.73], [2.09, 4.18, 10.71], [0.0, 6.28, 13.02], [3.14, 5.23, 15.0], [1.05, 7.32, 15.0], [2.09, 4.18, 16.99], [8.36, 6.3, 19.32], [1.02, 5.25, 21.32], [3.09, 7.34, 21.23], [1.97, 4.02, 23.27], [0.0, 10.46, 6.73], [1.05, 9.41, 8.73], [3.14, 11.5, 8.73], [2.09, 8.36, 10.71], [0.0, 10.46, 13.02], [3.14, 9.41, 15.0], [1.05, 11.5, 15.0], [2.09, 8.37, 16.99], [8.36, 10.5, 19.22], [1.04, 9.43, 21.2], [3.15, 11.52, 21.21], [2.01, 8.36, 23.21], [4.19, 2.09, 6.73], [5.23, 1.04, 8.73], [7.32, 3.13, 8.73], [6.28, 12.54, 10.71], [4.18, 2.09, 13.02], [7.32, 1.05, 15.0], [5.23, 3.14, 15.0], [6.28, 0.0, 16.99], [4.28, 2.06, 19.34], [5.31, 1.01, 21.36], [7.29, 3.18, 21.31], [6.28, 12.33, 23.33], [4.19, 6.27, 6.73], [5.23, 5.22, 8.73], [7.32, 7.31, 8.73], [6.28, 4.18, 10.71], [4.18, 6.28, 13.02], [7.32, 5.23, 15.0], [5.23, 7.32, 15.0], [6.28, 4.18, 16.99], [4.14, 6.29, 19.24], [5.19, 5.3, 21.25], [7.27, 7.37, 21.26], [6.21, 4.29, 23.24], [4.19, 10.46, 6.73], [5.23, 9.41, 8.73], [7.32, 11.5, 8.73], [6.28, 8.36, 10.71], [4.18, 10.46, 13.02], [7.32, 9.41, 15.0], [5.23, 11.5, 15.0], [6.28, 8.37, 16.99], [4.2, 10.45, 19.24], [5.19, 9.41, 21.26], [7.34, 11.47, 21.25], [6.23, 8.47, 23.32], [7.36, 10.85, 45.11], [2.84, 7.34, 44.21], [1.78, 9.51, 44.24], [3.53, 11.45, 44.11], [2.57, 1.02, 43.93], [0.39, 1.28, 43.49], [3.66, 8.39, 42.83], [2.59, 10.39, 42.58], [0.27, 10.68, 42.35], [2.07, 12.43, 42.1], [8.27, 0.22, 41.86], [4.38, 10.46, 41.5], [1.93, 9.16, 40.99], [8.35, 9.65, 40.42], [7.23, 11.77, 40.26], [0.69, 1.02, 40.09], [5.15, 11.55, 39.98], [3.21, 12.11, 39.36], [0.81, 10.76, 38.97], [8.02, 0.02, 38.47], [3.0, 8.75, 38.27], [4.8, 10.46, 38.12], [2.56, 10.83, 37.92], [1.41, 0.08, 37.41], [7.38, 11.29, 37.02], [2.64, 7.68, 36.44], [1.53, 9.81, 36.29], [3.38, 11.59, 36.1], [2.26, 1.17, 35.96], [0.31, 1.74, 35.37], [3.49, 8.76, 34.98], [2.34, 10.57, 34.48], [0.11, 10.94, 34.28], [1.9, 0.1, 34.13], [8.04, 0.46, 33.93], [4.09, 10.64, 33.42], [1.7, 9.29, 33.03], [8.12, 9.87, 32.45], [7.0, 11.99, 32.3], [0.48, 1.22, 32.11], [4.94, 11.72, 31.97], [2.99, 12.3, 31.38], [0.6, 10.95, 31.0], [7.84, 0.21, 30.45], [2.79, 8.95, 30.29], [4.57, 10.67, 30.14], [2.32, 11.04, 29.93], [1.24, 0.29, 29.43], [7.16, 11.56, 28.95], [2.4, 7.89, 28.5], [1.35, 9.96, 28.29], [3.14, 11.75, 28.05], [2.07, 1.42, 27.85], [5.52, 10.18, 27.51], [3.1, 8.73, 26.84], [2.13, 10.9, 26.49], [8.3, 11.14, 26.33], [1.64, 0.32, 26.18], [7.69, 0.67, 26.1], [3.72, 10.54, 25.3], [4.57, 6.67, 45.11], [0.05, 3.16, 44.21], [7.35, 5.32, 44.24], [0.74, 7.27, 44.11], [8.15, 9.39, 43.93], [5.97, 9.65, 43.49], [0.87, 4.21, 42.83], [8.16, 6.2, 42.58], [5.85, 6.49, 42.35], [7.65, 8.24, 42.1], [5.48, 8.59, 41.86], [1.59, 6.28, 41.5], [7.51, 4.97, 40.99], [5.56, 5.46, 40.42], [4.44, 7.58, 40.26], [6.27, 9.39, 40.09], [2.36, 7.37, 39.98], [0.42, 7.92, 39.36], [6.39, 6.57, 38.97], [5.23, 8.38, 38.47], [0.21, 4.57, 38.27], [2.01, 6.28, 38.12], [8.14, 6.64, 37.92], [6.99, 8.45, 37.41], [4.59, 7.11, 37.02], [8.22, 3.5, 36.44], [7.11, 5.62, 36.29], [0.59, 7.4, 36.1], [7.84, 9.54, 35.96], [5.89, 10.11, 35.37], [0.7, 4.58, 34.98], [7.91, 6.39, 34.48], [5.68, 6.75, 34.28], [7.48, 8.47, 34.13], [5.25, 8.83, 33.93], [1.3, 6.45, 33.42], [7.27, 5.11, 33.03], [5.33, 5.68, 32.45], [4.21, 7.81, 32.3], [6.06, 9.59, 32.11], [2.15, 7.54, 31.97], [0.2, 8.11, 31.38], [6.17, 6.76, 31.0], [5.05, 8.58, 30.45], [0.0, 4.76, 30.3], [1.78, 6.48, 30.15], [7.9, 6.86, 29.93], [6.82, 8.67, 29.42], [4.37, 7.37, 28.97], [7.98, 3.69, 28.51], [6.92, 5.77, 28.3], [0.36, 7.55, 28.07], [7.65, 9.79, 27.84], [2.74, 6.0, 27.52], [0.32, 4.51, 26.85], [7.7, 6.72, 26.51], [5.51, 6.97, 26.35], [7.25, 8.68, 26.19], [4.91, 9.05, 26.06], [0.9, 6.34, 25.33], [1.78, 2.48, 45.11], [5.63, 11.52, 44.21], [4.57, 1.14, 44.24], [6.32, 3.08, 44.11], [5.36, 5.21, 43.93], [3.18, 5.47, 43.49], [6.45, 0.02, 42.83], [5.37, 2.02, 42.58], [3.06, 2.31, 42.35], [4.86, 4.06, 42.1], [2.69, 4.41, 41.86], [7.17, 2.09, 41.5], [4.72, 0.79, 40.99], [2.77, 1.28, 40.42], [1.65, 3.4, 40.26], [3.48, 5.2, 40.09], [7.94, 3.18, 39.98], [5.99, 3.74, 39.36], [3.6, 2.39, 38.97], [2.44, 4.2, 38.47], [5.79, 0.38, 38.27], [7.59, 2.09, 38.12], [5.35, 2.46, 37.92], [4.2, 4.27, 37.41], [1.8, 2.92, 37.02], [5.43, 11.86, 36.44], [4.32, 1.44, 36.29], [6.17, 3.22, 36.1], [5.05, 5.35, 35.96], [3.1, 5.92, 35.37], [6.28, 0.39, 34.98], [5.13, 2.2, 34.48], [2.9, 2.57, 34.28], [4.69, 4.28, 34.13], [2.46, 4.65, 33.93], [6.88, 2.27, 33.42], [4.49, 0.93, 33.03], [2.54, 1.5, 32.45], [1.42, 3.63, 32.3], [3.27, 5.41, 32.11], [7.73, 3.36, 31.97], [5.78, 3.93, 31.38], [3.39, 2.58, 31.0], [2.27, 4.4, 30.45], [5.58, 0.58, 30.29], [7.35, 2.3, 30.16], [5.11, 2.68, 29.93], [4.03, 4.48, 29.42], [1.58, 3.18, 28.98], [5.18, 12.07, 28.5], [4.14, 1.58, 28.31], [5.93, 3.38, 28.07], [4.86, 5.61, 27.83], [8.3, 1.79, 27.56], [5.87, 0.35, 26.83], [4.92, 2.54, 26.52], [2.73, 2.77, 26.36], [4.44, 4.5, 26.16], [2.12, 4.85, 26.09], [6.54, 2.21, 25.37]], "relaxed_positions_A": [[0.0, 2.09, 6.73], [1.05, 1.04, 8.73], [3.14, 3.13, 8.73], [2.09, 12.54, 10.71], [0.0, 2.09, 13.02], [3.14, 1.05, 15.0], [1.05, 3.14, 15.0], [2.09, 0.0, 16.99], [8.35, 2.13, 19.34], [1.05, 1.03, 21.27], [3.2, 3.09, 21.32], [2.18, 0.0, 23.22], [0.0, 6.27, 6.73], [1.05, 5.22, 8.73], [3.14, 7.31, 8.73], [2.09, 4.18, 10.71], [0.0, 6.28, 13.02], [3.14, 5.23, 15.0], [1.05, 7.32, 15.0], [2.09, 4.18, 16.99], [8.36, 6.28, 19.32], [1.0, 5.24, 21.33], [3.07, 7.33, 21.24], [1.94, 3.99, 23.27], [0.0, 10.46, 6.73], [1.05, 9.41, 8.73], [3.14, 11.5, 8.73], [2.09, 8.36, 10.71], [0.0, 10.46, 13.02], [3.14, 9.41, 15.0], [1.05, 11.5, 15.0], [2.09, 8.37, 16.99], [8.38, 10.5, 19.23], [1.05, 9.42, 21.21], [3.16, 11.49, 21.22], [1.94, 8.29, 23.21], [4.19, 2.09, 6.73], [5.23, 1.04, 8.73], [7.32, 3.13, 8.73], [6.28, 12.54, 10.71], [4.18, 2.09, 13.02], [7.32, 1.05, 15.0], [5.23, 3.14, 15.0], [6.28, 0.0, 16.99], [4.29, 2.06, 19.37], [5.32, 0.99, 21.38], [7.28, 3.16, 21.34], [6.29, 12.31, 23.34], [4.19, 6.27, 6.73], [5.23, 5.22, 8.73], [7.32, 7.31, 8.73], [6.28, 4.18, 10.71], [4.18, 6.28, 13.02], [7.32, 5.23, 15.0], [5.23, 7.32, 15.0], [6.28, 4.18, 16.99], [4.14, 6.29, 19.25], [5.18, 5.3, 21.27], [7.25, 7.37, 21.26], [6.16, 4.25, 23.25], [4.19, 10.46, 6.73], [5.23, 9.41, 8.73], [7.32, 11.5, 8.73], [6.28, 8.36, 10.71], [4.18, 10.46, 13.02], [7.32, 9.41, 15.0], [5.23, 11.5, 15.0], [6.28, 8.37, 16.99], [4.19, 10.44, 19.23], [5.19, 9.39, 21.24], [7.35, 11.45, 21.27], [6.24, 8.47, 23.29], [7.36, 10.85, 45.09], [2.84, 7.34, 44.19], [1.78, 9.51, 44.22], [3.53, 11.45, 44.09], [2.57, 1.02, 43.91], [0.39, 1.28, 43.47], [3.66, 8.39, 42.81], [2.59, 10.39, 42.57], [0.27, 10.68, 42.33], [2.07, 12.43, 42.08], [8.27, 0.22, 41.85], [4.38, 10.46, 41.48], [1.93, 9.16, 40.97], [8.35, 9.65, 40.4], [7.23, 11.77, 40.24], [0.69, 1.02, 40.08], [5.15, 11.55, 39.97], [3.21, 12.1, 39.34], [0.81, 10.76, 38.96], [8.02, 0.02, 38.45], [3.0, 8.75, 38.25], [4.8, 10.46, 38.1], [2.56, 10.83, 37.9], [1.41, 0.08, 37.39], [7.38, 11.29, 37.01], [2.64, 7.68, 36.42], [1.53, 9.8, 36.27], [3.38, 11.59, 36.09], [2.26, 1.17, 35.94], [0.31, 1.74, 35.35], [3.49, 8.76, 34.97], [2.34, 10.57, 34.46], [0.11, 10.93, 34.26], [1.9, 0.1, 34.11], [8.04, 0.46, 33.91], [4.09, 10.64, 33.4], [1.7, 9.29, 33.02], [8.11, 9.87, 32.43], [7.0, 11.99, 32.28], [0.48, 1.22, 32.1], [4.94, 11.72, 31.95], [2.99, 12.29, 31.36], [0.6, 10.95, 30.98], [7.84, 0.22, 30.45], [2.79, 8.96, 30.28], [4.57, 10.67, 30.12], [2.32, 11.05, 29.92], [1.24, 0.31, 29.42], [7.17, 11.58, 28.93], [2.4, 7.89, 28.5], [1.34, 9.97, 28.28], [3.14, 11.76, 28.04], [2.06, 1.43, 27.84], [5.52, 10.19, 27.52], [3.09, 8.73, 26.83], [2.13, 10.9, 26.49], [8.3, 11.13, 26.3], [1.62, 0.32, 26.17], [7.71, 0.67, 26.11], [3.72, 10.53, 25.29], [4.57, 6.67, 45.09], [0.05, 3.16, 44.19], [7.35, 5.32, 44.22], [0.74, 7.27, 44.09], [8.15, 9.39, 43.91], [5.97, 9.65, 43.47], [0.87, 4.21, 42.81], [8.16, 6.2, 42.57], [5.85, 6.49, 42.33], [7.65, 8.24, 42.08], [5.48, 8.59, 41.85], [1.59, 6.27, 41.48], [7.51, 4.97, 40.97], [5.56, 5.46, 40.4], [4.44, 7.58, 40.24], [6.27, 9.38, 40.08], [2.36, 7.37, 39.97], [0.42, 7.92, 39.34], [6.39, 6.57, 38.96], [5.23, 8.38, 38.45], [0.21, 4.56, 38.25], [2.01, 6.28, 38.1], [8.14, 6.64, 37.9], [6.99, 8.45, 37.39], [4.59, 7.11, 37.01], [8.22, 3.5, 36.42], [7.11, 5.62, 36.27], [0.59, 7.4, 36.09], [7.84, 9.54, 35.94], [5.89, 10.11, 35.35], [0.7, 4.57, 34.97], [7.91, 6.39, 34.46], [5.68, 6.75, 34.26], [7.48, 8.46, 34.11], [5.25, 8.83, 33.91], [1.3, 6.45, 33.4], [7.27, 5.11, 33.02], [5.33, 5.68, 32.43], [4.21, 7.81, 32.28], [6.06, 9.59, 32.1], [2.15, 7.54, 31.95], [0.2, 8.11, 31.36], [6.17, 6.76, 30.98], [5.05, 8.59, 30.45], [0.0, 4.77, 30.28], [1.78, 6.49, 30.13], [7.9, 6.87, 29.92], [6.82, 8.68, 29.41], [4.38, 7.39, 28.94], [7.97, 3.7, 28.51], [6.92, 5.78, 28.29], [0.36, 7.57, 28.05], [7.64, 9.8, 27.84], [2.73, 6.01, 27.53], [0.31, 4.52, 26.84], [7.71, 6.72, 26.5], [5.49, 6.96, 26.32], [7.22, 8.68, 26.17], [4.91, 9.04, 26.08], [0.92, 6.34, 25.32], [1.78, 2.48, 45.09], [5.63, 11.52, 44.19], [4.56, 1.14, 44.22], [6.32, 3.08, 44.09], [5.36, 5.2, 43.91], [3.18, 5.47, 43.47], [6.45, 0.02, 42.81], [5.37, 2.02, 42.57], [3.06, 2.31, 42.33], [4.86, 4.06, 42.08], [2.69, 4.41, 41.85], [7.17, 2.09, 41.48], [4.72, 0.79, 40.97], [2.77, 1.28, 40.4], [1.65, 3.4, 40.24], [3.48, 5.2, 40.08], [7.94, 3.18, 39.97], [5.99, 3.74, 39.34], [3.6, 2.39, 38.96], [2.44, 4.2, 38.45], [5.79, 0.38, 38.25], [7.59, 2.09, 38.1], [5.35, 2.46, 37.9], [4.2, 4.27, 37.39], [1.8, 2.92, 37.01], [5.43, 11.86, 36.42], [4.32, 1.44, 36.27], [6.16, 3.22, 36.09], [5.05, 5.35, 35.94], [3.1, 5.92, 35.35], [6.28, 0.39, 34.97], [5.13, 2.2, 34.46], [2.89, 2.57, 34.26], [4.69, 4.28, 34.11], [2.46, 4.65, 33.91], [6.88, 2.27, 33.4], [4.48, 0.92, 33.02], [2.54, 1.5, 32.43], [1.42, 3.62, 32.28], [3.27, 5.41, 32.1], [7.73, 3.36, 31.95], [5.78, 3.93, 31.36], [3.39, 2.58, 30.98], [2.26, 4.4, 30.45], [5.58, 0.59, 30.28], [7.36, 2.3, 30.13], [5.11, 2.68, 29.92], [4.03, 4.49, 29.41], [1.59, 3.2, 28.95], [5.18, 12.08, 28.5], [4.13, 1.59, 28.29], [5.93, 3.39, 28.06], [4.85, 5.62, 27.83], [8.3, 1.8, 27.55], [5.87, 0.35, 26.82], [4.92, 2.54, 26.51], [2.72, 2.76, 26.33], [4.42, 4.5, 26.15], [2.13, 4.85, 26.1], [6.55, 2.2, 25.36]], "largest_force_eV_per_A": 0.044}, "notes_on_the_results": {"warnings": ["HfZrO₄'s bare levels, and so the dipole, are those of its partly filled plane, and may be far from a real surface's. So may the line-up, where the crystals hardly bond.", "The calculated cell of AuBr differs in shape from its measured one by over 5%, so the fit and the strains may not be the real crystal's."]}, "run_times": ["structure search with the learned potential PET-MAD and D3 (252 atoms): 615 s on 16 vCPUs (AMD EPYC).", "r²SCAN+rVV10 potentials and edges of a bulk crystal in our DFT code, 2 runs (8 to 12 atoms): 5 to 6 s each on 16 vCPUs (AMD EPYC).", "HSE06 band edges of a bulk crystal in our DFT code, 2 runs (8 to 12 atoms): 9 s each on 16 vCPUs (AMD EPYC).", "r²SCAN+rVV10 relaxation of a slab in our DFT code, 5 runs (72 to 252 atoms): 47 to 1,861 s each on 16 vCPUs (AMD EPYC, Intel Xeon).", "r²SCAN+rVV10 single point of a slab in our DFT code, 2 runs (252 atoms): 349 to 446 s each on 60 vCPUs (Intel Xeon).", "r²SCAN+rVV10 single point of a slab in our DFT code, 3 runs (72 to 180 atoms): 90 to 276 s each on 16 vCPUs (AMD EPYC)."]}